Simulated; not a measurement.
{"material": "amorphous Al₇₀Hf₂₂Si₈ oxynitride with 34% N", "family": "amorphous high-κ oxides", "design": {"base": "Al", "second": "Hf", "second_percent": 22, "third": "Si", "third_percent": 8, "fourth": null, "fourth_percent": 0, "nitrogen": 34}, "nominal_atomic_percent": {"Al": 29.04, "Hf": 9.13, "N": 19.89, "O": 38.62, "Si": 3.32}, "method": "One cell of this glass, which learned potentials quenched from the melt and DFT then relaxed. One cell's values scatter about the glass's. Springs kept the hot anions from pairing. So fast a quench leaves more disorder than a real glass has, and the composition may really crystallise or unmix. VASP then calculated the cells in r²SCAN+rVV10 at one k-point, without spin. A cell counts as relaxed if no force is over 0.15 eV/Å. A learned potential proposes how the ions follow a strain or a field, and directions in which it slides are pinned. That can leave one cell's modulus a fifth too high. The moduli are Voigt's averages, an upper bound. Neighbours are counted within 1.32 times the cation's usual distance to its three nearest anions, and their means are over the cations. The mean bond length averages each kind of bond's median. The formation energy is from the elements' crystals and molecules, whose runs had their own cutoff and k-meshes, with no correction. The electrons' responses are plain r²SCAN's. The spectrum is of independent electrons on a finer mesh, with the empty bands raised by HSE06's shift. Tauc's line is fitted where α is 30,000 to 200,000 per cm, and no gap is given where it ends well below the cells' lowest transitions. The index is at 633 nm, from ε∞ in a finite field, with that spectrum's dispersion.", "check_against_measurements": {"summary": "Against measurements on dense films and bulk glasses of oxides and oxynitrides, this method's mean error, and its root-mean-square error in a change, were: density 1% low and 5% (45 cases); Young's modulus 18% low and 21% (29 cases); index 1% high and 3% (34 cases); dielectric constant κ 3% low and 37% (76 cases); Tauc gap 13% low and 23% (31 cases, and 1 with no value). Over amorphous materials of all sorts, they were 1% high and 2% for 50 bond lengths, and 1% high and 13% for 53 coordination numbers. No formation energy or thermal conductivity was compared.", "properties": {"density": {"bar": "met", "least_change_taken_as_resolved": "12%"}, "Young's modulus": {"bar": "missed, with an error in a change of 21% (23% among films), against a bar of 11% and 64% for predicting no change", "least_change_taken_as_resolved": "26%"}, "refractive index": {"bar": "missed, with an error in a change of 4.1% among films, against a bar of 3.5% and 19% for predicting no change", "least_change_taken_as_resolved": "7%"}, "dielectric constant κ": {"bar": "missed, with an error in a change of 37% (45% among films), against a bar of 15% and 90% for predicting no change", "least_change_taken_as_resolved": "57%"}, "Tauc gap": {"bar": "missed, with an error in a change of 23%, against a bar of 9% and 39% for predicting no change", "least_change_taken_as_resolved": "26%"}, "mean bond length": {"bar": "missed, with an error in a change of 2.7% among films, against a bar of 2% and 22% for predicting no change", "least_change_taken_as_resolved": "4%"}, "mean coordination number": {"bar": "missed, with an error in a change of 13% (15% among films), against a bar of 10% and 69% for predicting no change", "least_change_taken_as_resolved": "17%"}}}, "atoms_in_the_cell": {"Al": 28, "Hf": 9, "N": 20, "O": 38, "Si": 4}, "density_g_per_cm3": 5.01, "youngs_modulus_gpa": 189.614, "mean_coordination": 4.634, "mean_bond_length_angstrom": 1.903, "formation_energy_ev_per_atom": -2.637, "static_dielectric_constant": 11.954, "refractive_index": 1.955, "tauc_gap_ev": 4.736, "bulk_modulus_gpa": 138.034, "shear_modulus_gpa": 74.589, "electronic_dielectric_constant": 3.715, "hse06_gap_between_levels_at_gamma_ev": 4.275, "failures": [], "structure_from_the_learned_potential": {"cubic_cell_side_angstrom": 10.387, "positions_angstrom": {"Al": [[4.576, 2.519, 4.524], [4.309, 7.624, 4.051], [5.025, 0.045, 2.655], [7.666, 9.148, 1.236], [0.711, 0.256, 5.141], [4.433, 8.013, 1.085], [2.735, 6.959, 9.42], [0.428, 10.064, 1.072], [9.123, 2.327, 8.652], [6.366, 3.952, 2.511], [3.209, 1.462, 0.275], [2.444, 8.426, 6.567], [3.823, 4.757, 7.577], [0.66, 4.689, 8.287], [9.227, 4.869, 3.278], [1.277, 10.077, 8.49], [6.625, 1.38, 0.466], [8.345, 5.084, 6.508], [3.219, 4.551, 2.716], [0.028, 6.258, 5.427], [2.173, 1.322, 2.937], [8.809, 10.071, 8.979], [3.902, 9.552, 8.809], [9.504, 9.024, 3.144], [6.863, 6.8, 2.736], [3.894, 0.228, 5.598], [8.589, 8.571, 6.03], [8.981, 2.573, 5.63]], "Hf": [[6.137, 6.851, 9.341], [1.995, 3.005, 5.675], [9.788, 7.359, 9.189], [4.731, 3.944, 10.125], [0.915, 3.267, 0.715], [5.785, 1.665, 8.09], [1.338, 6.795, 2.025], [9.071, 1.717, 2.631], [8.562, 4.908, 0.437]], "N": [[2.99, 6.317, 3.491], [8.229, 1.406, 4.423], [7.665, 5.227, 2.377], [4.214, 5.829, 9.055], [5.316, 0.813, 4.287], [9.708, 3.62, 1.997], [3.942, 5.204, 5.813], [2.949, 2.971, 3.694], [1.323, 1.3, 1.141], [2.547, 8.431, 8.359], [5.043, 1.838, 10.127], [1.591, 7.112, 5.785], [5.802, 6.596, 4.171], [4.124, 8.67, 5.606], [10.016, 3.716, 9.538], [2.777, 7.419, 0.796], [7.007, 9.483, 5.727], [7.658, 1.23, 9.253], [9.067, 10.293, 1.698], [4.881, 10.282, 7.417]], "O": [[9.806, 9.328, 4.871], [8.7, 6.849, 5.7], [2.73, 0.431, 9.304], [10.005, 5.487, 7.129], [8.947, 4.234, 4.925], [6.637, 1.817, 6.32], [8.63, 3.249, 7.22], [6.079, 7.219, 1.13], [4.527, 8.747, 2.701], [3.662, 0.843, 1.93], [9.85, 6.502, 0.713], [6.606, 5.102, 6.432], [2.125, 4.014, 7.531], [7.102, 2.477, 1.798], [4.961, 8.654, 9.889], [1.81, 4.806, 1.681], [4.913, 3.475, 8.073], [10.16, 0.866, 8.492], [2.815, 3.205, 10.29], [10.236, 6.295, 3.577], [2.458, 0.342, 4.487], [8.033, 8.704, 9.962], [6.615, 4.725, 10.188], [1.499, 10.01, 6.668], [0.423, 1.13, 3.551], [1.294, 4.757, 5.039], [4.752, 4.302, 1.815], [3.76, 2.036, 6.076], [0.679, 8.76, 2.322], [5.75, 3.838, 4.242], [0.244, 9.254, 9.85], [7.995, 8.167, 2.711], [1.141, 6.177, 9.107], [6.322, 10.28, 1.445], [0.31, 1.959, 5.896], [8.168, 6.213, 9.072], [9.205, 8.792, 7.702], [6.062, 7.717, 7.558]], "Si": [[5.59, 5.297, 5.203], [6.859, 0.712, 5.132], [5.607, 8.918, 6.572], [2.522, 5.912, 5.082]]}}, "structure_relaxed_by_dft": {"cubic_cell_side_angstrom": 10.367, "positions_angstrom": {"Al": [[4.523, 2.541, 4.489], [4.283, 7.606, 4.04], [5.015, 0.058, 2.665], [7.618, 9.086, 1.214], [0.665, 0.266, 5.145], [4.445, 8.037, 1.082], [2.746, 6.956, 9.416], [0.433, 10.018, 1.044], [9.131, 2.32, 8.653], [6.356, 3.945, 2.505], [3.209, 1.457, 0.265], [2.433, 8.418, 6.547], [3.813, 4.723, 7.561], [0.677, 4.667, 8.282], [9.199, 4.838, 3.321], [1.279, 10.035, 8.469], [6.624, 1.358, 0.456], [8.333, 5.086, 6.559], [3.204, 4.566, 2.692], [0.017, 6.247, 5.433], [2.151, 1.318, 2.924], [8.812, 10.032, 8.989], [3.908, 9.554, 8.777], [9.478, 9.049, 3.125], [6.87, 6.796, 2.752], [3.88, 0.254, 5.614], [8.56, 8.543, 6.005], [8.758, 2.527, 5.674]], "Hf": [[6.152, 6.857, 9.321], [1.929, 2.948, 5.659], [9.789, 7.301, 9.099], [4.743, 3.94, 10.098], [0.933, 3.26, 0.73], [5.808, 1.675, 8.063], [1.317, 6.794, 2.006], [9.072, 1.704, 2.571], [8.561, 4.9, 0.456]], "N": [[2.968, 6.302, 3.49], [8.188, 1.375, 4.312], [7.657, 5.214, 2.39], [4.218, 5.806, 9.043], [5.299, 0.839, 4.309], [9.71, 3.63, 2.007], [3.931, 5.198, 5.805], [2.903, 2.985, 3.666], [1.317, 1.281, 1.129], [2.549, 8.424, 8.337], [5.049, 1.805, 10.066], [1.581, 7.1, 5.776], [5.78, 6.588, 4.165], [4.097, 8.665, 5.587], [10.015, 3.713, 9.548], [2.785, 7.441, 0.807], [6.978, 9.424, 5.661], [7.666, 1.225, 9.246], [9.039, 10.257, 1.624], [4.892, 10.287, 7.371]], "O": [[9.773, 9.308, 4.863], [8.673, 6.822, 5.697], [2.725, 0.44, 9.271], [9.996, 5.554, 7.183], [8.878, 4.208, 4.962], [6.915, 1.741, 6.354], [8.637, 3.318, 7.279], [6.106, 7.257, 1.136], [4.52, 8.745, 2.712], [3.662, 0.863, 1.93], [9.832, 6.5, 0.68], [6.59, 5.096, 6.439], [2.117, 3.957, 7.513], [7.095, 2.488, 1.759], [4.964, 8.653, 9.856], [1.806, 4.83, 1.653], [4.946, 3.472, 8.04], [10.162, 0.855, 8.505], [2.842, 3.202, 10.31], [10.226, 6.258, 3.585], [2.439, 0.419, 4.519], [7.989, 8.657, 9.912], [6.609, 4.732, 10.196], [1.487, 10.001, 6.65], [0.407, 1.076, 3.519], [1.274, 4.728, 5.077], [4.745, 4.298, 1.81], [3.767, 2.077, 6.068], [0.678, 8.753, 2.33], [5.739, 3.824, 4.244], [0.233, 9.194, 9.811], [7.99, 8.165, 2.72], [1.177, 6.145, 9.107], [6.307, 10.261, 1.458], [0.199, 1.944, 5.878], [8.144, 6.185, 9.025], [9.184, 8.783, 7.668], [6.048, 7.709, 7.534]], "Si": [[5.579, 5.295, 5.205], [6.867, 0.67, 5.078], [5.587, 8.89, 6.528], [2.503, 5.889, 5.082]]}}, "run_times": ["melt and quench on the learned potential PET-MAD-S 1.6 (with VASP's single points, to correct its pressure), 6 runs (99 to 101 atoms): 6,089 to 6,901 s each on 4 vCPUs (AMD EPYC, Intel Xeon).", "r²SCAN+rVV10 relaxation in VASP, 6 runs (99 to 101 atoms): 193 to 467 s each on 16 vCPUs (AMD EPYC, Intel Xeon).", "r²SCAN response to a field in VASP, 4 runs (99 to 101 atoms): 816 to 1,156 s each on 16 vCPUs (AMD EPYC).", "r²SCAN+rVV10 force constants in VASP, 4 runs (99 to 101 atoms): 428 to 696 s each on 16 vCPUs (AMD EPYC).", "r²SCAN+rVV10 elastic constants in VASP, 6 runs (99 to 101 atoms): 521 to 914 s each on 16 vCPUs (AMD EPYC, Intel Xeon).", "HSE06 levels in VASP, 4 runs (99 to 101 atoms): 102 to 170 s each on 16 vCPUs (AMD EPYC, Intel Xeon).", "r²SCAN optical spectrum in VASP, 4 runs (99 to 101 atoms): 558 to 768 s each on 16 vCPUs (AMD EPYC)."]}